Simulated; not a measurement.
{"formula": "SrCoPaO5", "space_group": "C2/c", "property": "effective masses", "method": {"name": "r²SCAN+U without spin–orbit coupling or phonons, as the bare bands' conductivity masses, averaged over each edge's carriers at 300 K", "program": "The DFT code and BoltzTraP2 26.3.1"}, "notes": ["A carrier's mass is the harmonic mean over directions.", "The distance to the next band is the least at one k-point, among the states within 0.1 eV of the edge.", "The moments are held in their order, which a real crystal may have lost at 300 K. Another order, even of nearly the same energy, can halve or double a heavy mass.", "Values are capped at 50 mₑ. A heavier mass is only rough, and the interpolation's noise can make it far too light.", "These masses can depend strongly on the U, and with the same U two codes differed by a quarter in one of our tests. Real carriers in such a crystal may hop as small polarons, which are left out.", "In reality an actinide's 5f bands are much changed by spin–orbit coupling and by correlation, which are left out, so the figures for any edge that is made of them are only a rough guide.", "The remaining notes are on the crystal's structure and ground state.", "Few compounds of Pa have been made, so a missing competing phase is likelier than usual.", "In our tests on oxides, the gap in r²SCAN with a U missed measured ones by 0.5 eV on average, and was about as often too wide as too narrow.", "r²SCAN+U can choose the wrong magnetic order, or give one to a crystal that really has none."], "caution": "Some of these results are doubtful; see the notes after them.", "structure": {"cell": {"a": 7.016, "b": 9.771, "c": 7.875, "beta": 112.04}, "sites": [["Sr", "4e", 0, 0.3375, 0.25], ["Co", "4e", 0, 0.6802, 0.25], ["Pa", "4a", 0, 0, 0], ["O", "4e", 0, 0.0867, 0.25], ["O", "8f", 0.1045, 0.2025, 0.6181], ["O", "8f", 0.1766, 0.4449, 0.9125]], "relaxed_in": "r²SCAN+U (U = 2.3 eV on Co)", "starting_structure": "a calculated one from the Alexandria database"}, "values": {"electron_mass_mₑ": "over 50", "electron_masses_by_direction_mₑ": {"at 3° from c": "over 50", "at 3° from the normal to the bc plane": "over 50", "along b": "over 50"}, "electron_density_of_states_mass_mₑ": 29, "effective_density_of_conduction_states_at_300_K_per_cm3": 3.9e+21, "distance_to_the_next_conduction_band_of_its_spin_eV": 0.0, "hole_mass_mₑ": 6.5, "hole_masses_by_direction_mₑ": {"at 15° from [101]": 2.8, "along b": 17, "at 8° from [10−1]": 20}, "hole_density_of_states_mass_mₑ": 6.8, "effective_density_of_valence_states_at_300_K_per_cm3": 4.5e+20, "distance_to_the_next_valence_band_of_its_spin_eV": 0.0}, "ground_state": {"method": "r²SCAN+U", "program": "dft", "energy_above_hull_meV_per_atom": 124, "magnetic_order": "antiferromagnetic"}, "notes_on_the_results": {"notes": ["Electrons: 63 mₑ at 3° from c, 600 at 3° from the normal to the bc plane and 1400 along b, with a harmonic mean of 160. Their density-of-states mass, with all bands and valleys, is 28.8 mₑ. At the edge's own wavevector, the next band of its spin lies 0.05 eV higher. Among the states within 0.1 eV of the edge, that vertical distance falls to zero.", "The gap of these bands, 1.76 eV, is well under HSE06's, 3.08, but HSE06 can overstate the gaps of such compounds, so either may be the nearer.", "The magnetic cell is twice as large as the crystal's primitive cell. That folds the bands, so the next band can be the same one, brought from another wavevector."], "on_the_method": {"known_error": "We have no test on magnets or on bands as narrow as its electrons' and holes', whose masses depend strongly on the functional and the U, and whose real carriers often hop as small polarons."}}, "run_times": {"this_property": ["r²SCAN+U single point with band energies, 5 runs (32 atoms, 80 k-points, spin-polarised): from 54 s (bands at 40 k-points) to 6.2 min (bands at 320 k-points) on 16 vCPUs, summing to 18 min.", "BoltzTraP2, band interpolation and Boltzmann transport (32 atoms, 16 bands, 533 irreducible k-points): 4 s on 4 vCPUs (AMD EPYC).", "Together these used 4.9 vCPU-hours."]}}